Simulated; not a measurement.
{"formula": "SrB2O2(OH)4", "space_group": "C2/c", "property": "band gap", "method": {"name": "HSE06, without phonons or spin–orbit coupling, but for the values that name the coupling", "program": "dft"}, "notes": ["HSE06's band edges were sought on its k-mesh, at points where the ground state's bands lie at or near their edges, and where its own levels pointed to a narrower gap. So a place that symmetry doesn't fix is usually taken from those bands, and is only rough.", "Coordinates of k are in the reciprocal axes of the conventional cell."], "structure": {"cell": {"a": 10.483, "b": 9.872, "c": 4.468, "beta": 90.76}, "sites": [["Sr", "4e", 0, 0.2084, 0.25], ["H", "8f", 0.1204, 0.476, 0.1185], ["H", "8f", 0.2053, 0.2729, 0.767], ["B", "8f", 0.2114, 0.0663, 0.6902], ["O", "8f", 0.146, 0.4199, 0.2898], ["O", "8f", 0.1481, 0.1965, 0.7808], ["O", "8f", 0.1707, 0.0435, 0.3811]], "relaxed_in": "r²SCAN", "starting_structure": "a guess, made by putting other elements into another crystal's structure, and relaxing or resizing it with learned potentials"}, "values": {"band_gap_eV": 7.23, "gap_type": "indirect", "valence_top_at": "near k = (0.1, 0, 0.45)", "conduction_bottom_at": "Γ", "least_direct_gap_eV": 7.4, "least_direct_gap_at": "Γ", "band_gap_with_spin_orbit_eV": 7.23}, "ground_state": {"method": "r²SCAN", "program": "dft", "energy_above_hull_meV_per_atom": 0, "band_gap_eV": 6.01, "magnetic_order": "none"}, "notes_on_the_results": {"notes": ["Spin–orbit coupling doesn't change the gap in r²SCAN on this structure, and so is taken not to change HSE06's."], "on_the_method": {"known_error": "In our tests on 19 crystals other than halides to which it gave over 6 eV, HSE06 missed the measured gap, mostly an edge of absorption, by 0.65 eV on average, and was usually too narrow."}}, "run_times": {"this_property": ["HSE06 single point with band energies (26 atoms, 30 k-points, bands at 6 k-points): 31 s on 16 vCPUs (Intel Xeon).", "r²SCAN+SOC single point with band energies (26 atoms, 40 k-points, with a search for the band edges over many further k-points): 17 s on 16 vCPUs (Intel Xeon).", "Together these used 13 vCPU-minutes.", "Of these, the runs added for a study of the band edges with spin–orbit coupling (methods run: r²SCAN+SOC) used 4.5 vCPU-minutes.", "A calculation may also rest on runs that weren't added for it."]}}